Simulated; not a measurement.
{"formula": "Rb2NpI4Br2", "space_group": "C2/m", "property": "band gap", "method": {"name": "HSE06, without phonons or spin–orbit coupling", "program": "dft", "known_error": "We have no test on such magnets, and in our tests on four magnetic dioxides of actinides HSE06 missed the measured gap by 0.3 eV on average."}, "notes": ["The least direct gap is taken within one spin.", "HSE06 with spin–orbit coupling isn't set up here for magnets.", "Spin–orbit coupling, which is left out, splits a partly filled f shell, and may change this gap markedly.", "Coordinates of k are in the reciprocal axes of the conventional cell.", "The remaining notes are on the crystal's structure and ground state.", "A partly filled 5f shell has several states in r²SCAN, and a calculation can end in one that is up to 0.1 eV per atom above the lowest, with another gap and another ranking of the magnetic orders.", "The ground state's moments on neptunium are the spins alone, without the orbital moments that spin–orbit coupling brings. The real moments on neptunium, and their order, may be quite different, or they may vanish.", "r²SCAN puts the filled 5f levels of neptunium too high and the empty ones too low, so the real gap may be much wider than r²SCAN's, as it was by 1.5 to 2 eV in our tests of three dioxides.", "r²SCAN+rVV10 can choose the wrong magnetic order, or give one to a crystal that really has none."], "caution": "Some of these results are doubtful; see the notes after them.", "values": {"band_gap_eV": 2.21, "gap_type": "indirect", "valence_top_at": "Γ", "conduction_bottom_at": "zone-boundary point k = (0.5, 0.5, 0)", "least_direct_gap_eV": 2.37, "least_direct_gap_at": "zone-boundary point k = (1, 0, 0)", "band_gap_with_spin_orbit_eV": null}, "structure": {"cell": {"a": 13.612, "b": 8.252, "c": 8.401, "beta": 128.62}, "sites": [["Rb", "4i", 0.2485, 0, 0.7753], ["Np", "2a", 0, 0, 0], ["I", "8j", 0.0364, 0.2544, 0.2872], ["Br", "4i", 0.2523, 0, 0.1917]], "relaxed_in": "r²SCAN+rVV10", "starting_structure": "a calculated one from the Alexandria database"}, "ground_state": {"method": "r²SCAN+rVV10", "program": "dft", "energy_above_hull_meV_per_atom": 4, "band_gap_eV": 1.3, "magnetic_order": "ferromagnetic", "kind_of_order_is_decided_in_this_method": false}, "notes_on_the_results": {"notes": ["Both edges belong to the majority spin.", "HSE06's state is the lower of two that were found with the d or f orbitals filled differently, by 15 meV per atom.", "The remaining notes are on the crystal's structure and ground state.", "The magnetic order is undecided, since the states that were compared may fill their orbitals differently."]}, "run_times": {"this_property": ["HSE06 single point with band energies, 2 runs (9 atoms, 3×3×3 k-mesh, bands at 7 k-points, spin-polarised): 4.3 to 6.1 min each on 16 vCPUs.", "PBEsol+U single point, 3 runs (9 atoms, 2×2×2 k-mesh, spin-polarised): 21 to 91 s each on 4 vCPUs (Intel Xeon), summing to 3.3 min.", "PBEsol+U search for the lowest filling of the orbitals (9 atoms, 2×2×2 k-mesh, spin-polarised, light settings): 4.6 min on 4 vCPUs (Intel Xeon).", "Together these used 3.3 vCPU-hours."]}}